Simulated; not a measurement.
{"formula": "ScZrNi2Sn2", "space_group": "R3m", "property": "orbital make-up of the electronic states", "method": {"name": "r²SCAN, with Löwdin's projections of the states", "program": "our DFT code", "known_error": "In our tests on 61 crystals, our DFT code and VASP agreed within 0.05 eV on a centre and 1 point on a share nine times in ten, but another choice of orbitals often changes a share by 10 to 60% of itself, and typically moves a centre by 0.1 eV, or by 0.3 for an early metal's d and 0.7 for a metal's p."}, "notes": ["Our DFT code projects the states on free atoms' orbitals, made orthogonal by Löwdin's method, and our own script averages over energy, so counts and shares are approximate.", "A shell's centre is the mean energy of the middle 80% of its filled states, over all its element's atoms, and its marks are the means around their 10% and 90% points. Its count includes its share of the bonds, so a formally empty shell has one too.", "Energies are from the Fermi level, and states are counted down to −12 eV, or −17 for Sc 3d, Zr 4d, Sn 5s and Sn 5p. A shell may have gaps between its marks, so its centre is a mean and needn't be a level. Weight in a distant band can pull a mark far out, and the centre too.", "Densities of states are of both spins, and are converged to about 5%, except beside narrow peaks and in dips. Those at the Fermi level are averaged over about 0.1 eV, so beside a steep edge they take in its tail.", "The rest of the states lies in shells that aren't named, such as most elements' outer s, or in no orbital, as between the atoms. Most metals' empty p shells aren't projected on, so their neighbours' counts and shares take in part of that weight.", "The d shell of Sc is wide enough to take in part of the neighbours' states, so its weight in the filled states and at the Fermi level can be too high.", "These states are calculated without spin–orbit coupling, which would split Sn 5p."], "structure": {"cell": {"a": 4.327, "c": 21.285}, "sites": [["Sc", "3a", 0, 0, 0], ["Zr", "3a", 0, 0, 0.4975], ["Ni", "3a", 0, 0, 0.125], ["Ni", "3a", 0, 0, 0.6221], ["Sn", "3a", 0, 0, 0.2492], ["Sn", "3a", 0, 0, 0.7481]], "relaxed_in": "r²SCAN", "starting_structure": "a calculated one from the Materials Project"}, "values": {"filled_shells": {"Sc 3d": {"electrons_per_atom": 1.8, "centre_eV": -1.56, "lower_mark_eV": -5.0, "upper_mark_eV": -0.2}, "Zr 4d": {"electrons_per_atom": 3.0, "centre_eV": -1.79, "lower_mark_eV": -5.1, "upper_mark_eV": -0.2}, "Ni 3d": {"electrons_per_atom": 8.9, "centre_eV": -1.67, "lower_mark_eV": -2.6, "upper_mark_eV": -0.8}, "Sn 5s": {"electrons_per_atom": 1.4, "centre_eV": -7.4, "lower_mark_eV": -8.4, "upper_mark_eV": -4.3}, "Sn 5p": {"electrons_per_atom": 3.2, "centre_eV": -2.22, "lower_mark_eV": -4.1, "upper_mark_eV": -0.3}}, "states_at_the_fermi_level_per_eV_per_atom": 0.59, "mean_states_per_eV_per_atom_in_ranges_from_the_fermi_level": {"−1.5 to 0 eV": 1.28, "−0.3 to 0 eV": 1.12, "0 to 0.3 eV": 0.39, "0 to 1.5 eV": 0.17}, "shares_at_the_fermi_level_percent": {"Sc 3d": 25, "Sn 5p": 25, "Ni 3d": 22, "Zr 4d": 21, "Sn 5s": 1, "the rest": 6}, "states_at_the_fermi_level_per_eV_per_atom_of_its_element": {"Sc 3d": 0.88, "Zr 4d": 0.75, "Ni 3d": 0.39, "Sn 5s": 0.009, "Sn 5p": 0.44}}, "ground_state": {"method": "r²SCAN", "program": "our DFT code", "energy_above_hull_meV_per_atom": 9, "magnetic_order": "none"}, "notes_on_the_results": {"notes": ["Within 1.5 eV of the Fermi level the density of states, per eV and atom and averaged over about 0.1 eV, is highest (4.55) at the lower end of that range. Unaveraged, it is under 0.002, as in a gap or a very light band, from about +0.59 to +0.94 eV."]}, "run_times": {"this_property": ["Our DFT code, r²SCAN single point with density of states (6 atoms, 10×10×10 k-mesh, 18×18×18 k-mesh for the density of states): 39 s on 16 vCPUs (AMD EPYC)."]}}